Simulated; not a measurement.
{"formula": "V4AuSiC2", "space_group": "P-6m2", "property": "optical response and colour of a metal", "method": {"name": "r²SCAN", "program": "dft", "known_error": "In our tests on 21 metals, its reflectance near 633 nm missed the measured one by 4 percentage points in the median, but by 19 to 28 in copper, TiN and AuAl₂, and in an earlier test by 38 in VN."}, "notes": ["The spectrum is that of independent particles, without local fields or spin–orbit coupling. The free electrons' damping isn't calculated, but taken as 0.1 eV. The transitions between bands are smeared by 0.1 eV, and their lifetimes, which would smooth peaks and dips, are left out.", "A reflectance is a flat surface's at normal incidence, and the colour is that of its mirror reflection in daylight. They and ε are means over polarisations. The film is free-standing and has that mean ε, and the sunlight is AM1.5G. The sphere is far smaller than the wavelength, and a value for a range is a mean over photon energy.", "The lowest plasmon is taken as the first energy at which ε₁ rises through zero with an ε₂ under 2, or under 5 if that zero is sharp. The strongest peak of energy loss can lie far higher. Over 8 eV ε₁ often grazes zero, so the plasmon can be many eV wide, and another zero could have counted. Its energy hasn't been tested against measurement."], "values": {"unscreened_plasma_energy_of_free_electrons_eV": 3.45, "least_unscreened_plasma_energy_over_polarisations_eV": 3.04, "polarisation_of_plasmon_and_onset": "across c", "lowest_plasmon_eV": 13.23, "interband_onset_eV": null, "reflectance_percent": {"450 nm": 51, "550 nm": 51, "633 nm": 60, "650 nm": 61}, "permittivity_at_633_nm": {"ε1": -5.9, "ε2": 22}, "interband_ε2": {"0.5 eV": 51, "0.75 eV": 42, "1 eV": 49, "1.25 eV": 46, "1.5 eV": 33, "2 eV": 20, "3 eV": 12, "5 eV": 13}, "plasmonic_quality_−ε1/ε2_at_633_nm": 0.27, "colour_CIELAB": {"L*": 78, "a*": 5, "b*": 4, "C*": 6}, "sunlight_absorbed_by_an_opaque_piece_percent": 41, "daylight_through_a_10_nm_film_percent": 25, "width_of_hyperbolic_range_eV": 0.0, "absorption_of_a_small_sphere_in_water_um2_per_um3": {"400 to 700 nm": 16, "700 to 1350 nm": 3.8}, "mean_interband_ε2_from_800_to_2500_nm": 44}, "structure": {"cell": {"a": 2.946, "c": 12.585}, "sites": [["V", "2g", 0, 0, 0.3493], ["V", "2h", "1/3", "2/3", 0.1781], ["Au", "1a", 0, 0, 0], ["Si", "1d", "1/3", "2/3", 0.5], ["C", "2i", "2/3", "1/3", 0.2607]], "relaxed_in": "r²SCAN", "starting_structure": "a calculated one from the Open Quantum Materials Database"}, "ground_state": {"method": "r²SCAN", "program": "dft", "energy_above_hull_meV_per_atom": 83, "magnetic_order": "none"}, "notes_on_the_results": {"notes": ["The free electrons' plasma energy is 3.45 eV (3.6 across c and 3.0 along c). The plasmon is given for light polarised across c, where the crystal conducts best. That polarisation's ε₁ first rises through zero at 0.56 eV, but with an ε₂ of 44 that is too damped to count as a plasmon. The lowest zero that is sharp, or has little loss, is the plasmon at 13.23 eV.", "Up to 8 eV, the mean ε₂ of the transitions between bands has local peaks of 14 at 4.3 eV and 16 at 5.9 eV. For light polarised across c, the ε₂ of the transitions between bands is already over 1 at 0.3 eV, the lowest energy that is looked at, so no onset is given. A clear window, in which it stays under 1 just above the plasmon, is looked for only where the plasmon lies under 5 eV.", "At 633 nm, depending on the polarisation, it reflects 59% across c and 64% along c, a contrast of 5 points.", "The absorption of a small sphere of it in water has no strong, clear peak between 0.5 and 5 eV, but rises to 35 μm² per μm³ by 5 eV. The sphere's plasmon needs ε₁ near −3.5 and a small ε₂.", "From 2.16 eV to 2.67 eV, ε₁ is negative for one polarisation and positive for another, and that is the widest of several such stretches. But to count as hyperbolic it has to be larger in size than ε₂ in both, and no such range is 0.05 eV wide. Within that stretch it comes nearest at 2.32 eV, where ε is 1.9 + 19i across c and −2.2 + 13i along c."]}, "run_times": {"this_property": ["r²SCAN single point with independent-particle optics (8 atoms, 900 k-points, 96 bands, k·p interpolation between the k-points): 67 s on 4 vCPUs (AMD EPYC)."]}}